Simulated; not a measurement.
{"formula": "SnGeSi2", "space_group": "I-42d", "property": "relaxed structure and formation energy", "method": {"name": "r²SCAN", "program": "dft", "known_error": "On alloys and other crystals with few anions or none in our tests, it missed measured formation enthalpies by 0.05 eV per atom and volumes by 1.5% on average. Its competing phases and elements may have used one too. Put on one zero, their energies agreed within 0.13 meV per atom in nine of ten, but about one magnetic run in fifty ended in another state."}, "notes": ["A learned potential took the relaxation's first steps, and DFT finished it. No distortion of lower symmetry was looked for, except any that an order of spins or orbitals brings, so the crystal may be unstable against one.", "The values with spin–orbit coupling rest on a further run, with no atom moved. All the others leave it out.", "The hull is built from a list of measured and predicted phases of these elements, in the same method. Most of those were relaxed by a learned potential and then loosely by DFT, which in a few left the potential's cell as it was.", "Our list of phases has no other structure of this formula, so none was compared."], "structure": {"cell": {"a": 5.788, "c": 11.509}, "sites": [["Sn", "4a", 0, 0, 0], ["Ge", "4b", 0, 0, 0.5], ["Si", "8d", 0.2765, 0.25, 0.125]], "relaxed_in": "r²SCAN", "before_relaxation": {"source": "a calculated one from the Alexandria database", "space_group": "I-42d", "cell": {"a": 5.835, "c": 11.604}, "sites": [["Sn", "4a", 0, 0, 0], ["Ge", "4b", 0, 0, 0.5], ["Si", "8d", 0.2762, 0.25, 0.125]]}}, "values": {"formation_energy_eV_per_atom": 0.099, "energy_above_hull_meV_per_atom": 99, "cohesive_energy_eV_per_atom": 4.02, "band_gap_eV": 0.74, "gap_is_direct": false, "least_direct_gap_eV": 0.9, "density_g_per_cm3": 4.26, "volume_Å3_per_atom": 24.1, "magnetic_order": "none", "formation_energy_with_spin_orbit_eV_per_atom": 0.099, "band_gap_with_spin_orbit_eV": 0.67, "least_direct_gap_with_spin_orbit_eV": 0.82, "dimensions_of_bonding": 3, "is_polar": false, "nearest_neighbours_Å": {"Ge–Si": 2.42, "Sn–Si": 2.59}, "neighbours": {"Sn": "4 Si at 2.59 Å [tetrahedron]", "Ge": "4 Si at 2.42 Å [tetrahedron]", "Si": "2 Ge at 2.42 Å and 2 Sn at 2.59 Å"}, "shortest_distances_of_other_pairs_Å": {"Si–Si": 3.88}, "lowest_mixture_of_other_formulas": [{"formula": "Si", "share_of_atoms": 0.5}, {"formula": "Ge", "share_of_atoms": 0.25}, {"formula": "Sn", "share_of_atoms": 0.25}], "energy_above_that_mixture_meV_per_atom": 99}, "notes_on_the_results": {"notes": ["The formation energy is relative to grey Sn, diamond Ge and diamond Si.", "No moments survive from a start with parallel spins.", "The band gap is indirect, from Γ to a point near k = (0, 0, 0.36). At their nearest, the two edges' k-points lie 0.20 Å⁻¹ apart. The least direct gap lies at a point near k = (0, 0, 0.07). Here k is in the reciprocal axes of the conventional cell.", "At its size, the gap in r²SCAN is typically 20 to 40% too narrow, by our tests, and can be under half the real one."]}, "run_times": {"relaxation_and_ground_state": ["The learned potential PET-MAD, first guess at the structure, which DFT may not use (8 atoms): 13 s on 4 vCPUs (Intel Xeon).", "r²SCAN single point, 3 runs (8 atoms): from 5 s (75 k-points, spin-polarised) to 8 s (200 k-points) on 4 vCPUs, summing to 18 s.", "r²SCAN relaxation (8 atoms, 5×5×5 k-mesh, 5 steps): 8 s on 4 vCPUs (Intel Xeon 6975P-C).", "r²SCAN single point with band energies, 4 runs (8 atoms, 147 k-points): from 5 s (bands at 6 k-points) to 19 s (bands at 71 k-points) on 4 vCPUs, summing to 38 s.", "r²SCAN+SOC single point with band energies (8 atoms, 75 k-points, bands at 11 k-points): 21 s on 4 vCPUs (Intel Xeon 6975P-C).", "Together these used 6.5 vCPU-minutes."]}}